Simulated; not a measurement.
{"film": "amorphous In–Ga oxide (In:Ga = 1:5)", "atoms_in_a_cell": {"In": 12, "Ga": 60, "O": 108}, "method": "Plane-wave PAW calculations in our DFT code, on periodic amorphous cells of about 72 metal atoms, which a learned potential quenched and r²SCAN relaxed. The other methods are single points there, and the nuclei are at rest. DD-PBE0 has 1/ε∞ of exact exchange, and HISS is a double range-separated hybrid. DD-RSH-CAM has Thomas and Fermi's range here, counting the d shells, which isn't fitted to ε(q) as the published method's is. In the gaps that share is 0.298 and that range 1.29 Å⁻¹, while for ε∞ DD-PBE0's share is 1.11 over r²SCAN's ε∞ of the cell. The structures are from the one k-point (¼, ¼, ¼), and the levels and masses from a 2×2×2 mesh that includes Γ. Permittivities are by perturbation theory, with the field on a shifted 2×2×2 mesh. The middle of the smooth cutoff is at 540 eV, or 510 in the hybrids and 570 in TASK, and the ageing's trials were at 330.", "film's_making": "The film is modelled by 8 cubic, periodic and stoichiometric cells of 180 atoms, with no surface and no hydrogen of their own. A learned potential cooled each from a melt, at 10 K/ps from 1,900 to 700 K, at no pressure. r²SCAN relaxed the cells to zero pressure, though a cube keeps a shear stress of about 1 GPa, and aged them: it put a vacancy (neutral, and +2) or a proton at each O, or a hydride beside each metal atom, relaxed, undid that and relaxed again, and kept any form that was over 0.04 eV lower with no O–O or metal–metal bond. A wider search can still find lower ones. A sputtered or ALD film isn't made so, and its structure may differ.", "definitions": "The gap is from the highest filled level to the lowest empty one. The former is a localised tail state, so it isn't a Tauc gap. An edge's zero is the electrostatic potential within 0.5 Å of the O nuclei, less the free atom's, as a mean. It depends on the PAW datasets, so only changes between films in one method mean anything. Those aren't band offsets, since the zero moves with O's neighbours, as a core level does. The mass is the mean of three at the conduction band's minimum, with no carriers. The ions' part is harmonic and at fixed strain, and one soft mode can raise it greatly, so a film's is its cells' median. A metal atom is bonded to each O within 2.65 Å for In, 2.4 for Ga and 2.5 for Zn. The number of atoms that a state is spread over is the inverse of the sum of their shares' squares. Bragg strength is the mean of the three largest |⟨exp(ik·r)⟩|², and crystal-like atoms are counted by Steinhardt's q₆, each for the more ordered of the cations and the anions. A cell that passed 0.35 or 25% was dropped.", "known_errors": "In one cell of InGaZnO₄, Γ alone gave gaps within 0.05 eV (1.1%) of this mesh's in r²SCAN, TASK, HSE06, PBE0, DD-RSH-CAM and G₀W₀, and finer meshes raised r²SCAN's ε∞ by 0.4%. G₀W₀'s gap there, at Γ, was 21% wider from HSE06 than from r²SCAN. Before any ageing, eight cells of InGaZnO₄ that were three times as large had mean gaps at Γ 11 ± 4% narrower in r²SCAN and 7 ± 2% in HSE06 than eight of this size (with standard errors). So the gap isn't converged in size, probably since a larger cell holds a deeper tail state. In r²SCAN those cells were 1.3 ± 0.8% denser, and their mean bonds 0.1 to 0.2% longer. For ten cells drawn at random across the films, r²SCAN in VASP (at 600 eV, with its own PAW datasets) gave gaps at Γ 1.2 to 2.7% narrower than our DFT code's, and pressures of 0.8 to 1.1 GPa, which our DFT code's stiffnesses turn into 0.8 to 1.2% more volume. With harder datasets, at 750 eV and Γ alone, one of them had −0.6 GPa.", "lab_check": "Against measured films, r²SCAN's densities of InGaZnO₄, In₂O₃ and Ga₂O₃ were 2.3% off and the peaks of six bond lengths 0.9% (root mean squares), within our bars of 5 and 2%. Ten measured gaps, of eight compositions from In:Ga:Zn 1:0:1 to Ga₂O₃, were compared with the nearest of ours. On average HSE06's were 21% too narrow, which misses our bar of 15%, r²SCAN's 56%, TASK's 25% and those of G₀W₀ on r²SCAN 6%, while HISS's were 8% too wide, DD-PBE0's 9% and DD-RSH-CAM's 34%. A measured gap is an extrapolated onset, which leaves out the tail states that set these. HSE06's changes with composition were off by 18% of the measured changes (0.14 eV), within our bar of 50%. With no bar set, for InGaZnO₄ and Ga₂O₃ the root of DD-PBE0's ε∞ was 3 to 5% under the refractive index at 620 to 980 nm, and that ε∞ with the ions' part was 1 and 10% over the static permittivity. The masses and edges weren't checked.", "network_in_r²SCAN": {"percent_of_atoms_by_their_number_of_bonds": {"In": {"4": 3, "5": 39, "6": 58}, "Ga": {"4": 56, "5": 39, "6": 5}, "O": {"2": 2, "3": 85, "4": 13}}, "bonds'_quartiles_Å": {"In–O": [2.103, 2.144, 2.215], "Ga–O": [1.847, 1.88, 1.933]}, "percent_of_linked_polyhedra_that_share": {"a corner": 84, "an edge": 16, "a face": 0}, "radius_of_a_cell's_widest_void_to_the_nuclei_Å": 2.6, "Bragg_strength": 0.16, "percent_of_crystal-like_atoms": 5, "mean_Bader_charges_e": {"In": 1.98, "Ga": 1.97, "O": -1.32}}, "edge_states_in_HSE06": {"highest_filled": {"atoms_that_it_is_spread_over": 6, "percent_on": {"In": 1, "Ga": 4, "O": 95}}, "lowest_empty": {"atoms_that_it_is_spread_over": 151, "percent_on": {"In": 14, "Ga": 33, "O": 53}}}, "warnings_on_these_values": ["permittivities: soft_polar_mode (in 7 of 8 cells)"], "values": {"gap, in eV": {"mean": {"r²SCAN": 2.0, "TASK": 3.13, "HSE06": 3.12, "HISS": 4.13, "DD-PBE0": 4.31, "DD-RSH-CAM": 5.06, "G₀W₀ on r²SCAN": 3.72}, "standard_deviation_over_cells": {"r²SCAN": 0.15, "TASK": 0.17, "HSE06": 0.15, "HISS": 0.16, "DD-PBE0": 0.15, "DD-RSH-CAM": 0.16, "G₀W₀ on r²SCAN": 0.16}}, "valence edge against a reference at the O atoms, in eV": {"mean": {"r²SCAN": -10.21, "TASK": -10.75, "HSE06": -10.99, "HISS": -12.05, "DD-PBE0": -11.76, "DD-RSH-CAM": -12.5}, "standard_deviation_over_cells": {"r²SCAN": 0.15, "TASK": 0.18, "HSE06": 0.15, "HISS": 0.16, "DD-PBE0": 0.16, "DD-RSH-CAM": 0.16}}, "conduction edge against a reference at the O atoms, in eV": {"mean": {"r²SCAN": -8.2, "TASK": -7.62, "HSE06": -7.87, "HISS": -7.92, "DD-PBE0": -7.45, "DD-RSH-CAM": -7.44}, "standard_deviation_over_cells": {"r²SCAN": 0.03, "TASK": 0.05, "HSE06": 0.04, "HISS": 0.04, "DD-PBE0": 0.04, "DD-RSH-CAM": 0.04}}, "electron's effective mass, in m₀": {"mean": {"r²SCAN": 0.272, "TASK": 0.328, "HSE06": 0.289}, "standard_deviation_over_cells": {"r²SCAN": 0.005, "TASK": 0.007, "HSE06": 0.005}}, "optical permittivity ε∞": {"mean": {"r²SCAN": 3.67, "DD-PBE0": 3.36}, "standard_deviation_over_cells": {"r²SCAN": 0.05, "DD-PBE0": 0.05}}, "ions' part of the static permittivity": {"median": {"r²SCAN": 8.5}, "standard_deviation_over_cells": {"r²SCAN": 0.5}}, "density, in g/cm³": {"mean": {"r²SCAN": 5.5}, "standard_deviation_over_cells": {"r²SCAN": 0.08}}, "mean In–O bond, in Å": {"mean": {"r²SCAN": 2.179}, "standard_deviation_over_cells": {"r²SCAN": 0.009}}, "mean Ga–O bond, in Å": {"mean": {"r²SCAN": 1.903}, "standard_deviation_over_cells": {"r²SCAN": 0.01}}, "mean number of bonds of In": {"mean": {"r²SCAN": 5.55}, "standard_deviation_over_cells": {"r²SCAN": 0.13}}, "mean number of bonds of Ga": {"mean": {"r²SCAN": 4.48}, "standard_deviation_over_cells": {"r²SCAN": 0.11}}, "mean number of bonds of O": {"mean": {"r²SCAN": 3.11}, "standard_deviation_over_cells": {"r²SCAN": 0.05}}}, "ageing_in_r²SCAN": {"trials": 4264, "of_which_lowered_the_cell": 25, "lower_forms_taken": 18, "each_cell's_fall_in_energy_eV": [0.57, 0.47, 0.32, 0.0, 0.7, 0.12, 0.0, 0.0], "like_trials_afterwards_at_random_sites": 192, "falls_of_over_0.04_eV_in_those": []}, "note_on_the_runs": "A run of the ageing, or of its test, holds dozens to hundreds of relaxations, of which only the longest gives the steps and atoms below. A figure in a warning there is one run's.", "run_times": ["anneals by molecular dynamics, and relaxations with a learned potential, and not DFT, 7 runs (180 atoms): 139 to 1,118 s each on one shared H100.", "r²SCAN relaxation of the atoms and the volume, in our DFT code, 8 runs (180 atoms): 37 to 62 s each on 16 vCPUs (AMD EPYC).", "r²SCAN relaxations that age the cell, in our DFT code, 16 runs (179 to 181 atoms): 91 to 1,221 s each on one H200.", "r²SCAN relaxation of the atoms and the volume, in our DFT code, 6 runs (180 atoms): 11 to 17 s each on one H200.", "permittivities by perturbation theory, in r²SCAN and then DD-PBE0, in our DFT code, 8 runs (180 atoms): 180 to 190 s each on one H200.", "single points in r²SCAN, TASK, HSE06, HISS, DD-PBE0, DD-RSH-CAM, with the search for lower states, in our DFT code, 8 runs (180 atoms): 194 to 216 s each on one H200.", "G₀W₀ on r²SCAN, in our DFT code, 8 runs (180 atoms): 36 to 54 s each on one H200.", "effective masses by perturbation theory, in r²SCAN, TASK and HSE06, in our DFT code, 8 runs (180 atoms): 21 to 30 s each on one H200.", "r²SCAN relaxations that test the cell's ageing, in our DFT code, 8 runs (179 atoms): 82 to 106 s each on one H200."]}